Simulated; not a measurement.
{"formula": "Ba2YGaTe5", "space_group": "Cmc2_1", "property": "point defect", "of": {"defect": "Si on Ga's site"}, "method": {"name": "HSE06 supercell at one k-point, with the atoms held where r²SCAN+rVV10 left them after a search in PBEsol, and corrected for its size", "program": "VASP 6.6.1, with our DFT code for the band gap and the permittivities, and pydefect 0.10.1 for the correction", "known_error": "Twenty donors' levels were 0.13 eV from measured ones on average, but the eight deeper than 0.1 eV were 0.3 off and the worst 1.2."}, "notes": ["Charges from +1 to −1 were calculated, in a supercell of 54 atoms whose images lie 12.1 Å apart. There, at one mean-value k-point, away from Γ, VASP relaxed eleven defect structures with PBEsol, and then, with r²SCAN+rVV10, the best at each charge that the defect held. A relaxation stops, often at its first step in the second functional, once it is predicted to gain under 4 meV more in the first or 8 meV in the second, and that gain is counted. One that runs out of steps may have up to 50 meV left. The size correction (after Kumagai and Oba) uses a static permittivity of 13.4 to 14.4 by axis.", "Only the nearest neighbours are listed, so longer bonds may be left out.", "The remaining notes are on the crystal's structure and ground state.", "Without spin–orbit coupling, a narrow gap in r²SCAN+rVV10 of a compound of Sb, Te, Hg or Tl can be too wide as well as too narrow.", "With spin–orbit coupling a gap in r²SCAN+rVV10 is usually too narrow, so it needn't be nearer the real one than the gap without."], "structure": {"cell": {"a": 4.467, "b": 20.16, "c": 14.149}, "sites": [["Ba", "4a", 0, 0.1215, 0], ["Ba", "4a", 0, 0.1268, 0.3612], ["Y", "4a", 0, 0.204, 0.6625], ["Ga", "4a", 0, 0.4405, 0.2609], ["Te", "4a", 0, 0.0439, 0.653], ["Te", "4a", 0, 0.2969, 0.0175], ["Te", "4a", 0, 0.3126, 0.3168], ["Te", "4a", 0, 0.3518, 0.6795], ["Te", "4a", 0, 0.4984, 0.9207]], "relaxed_in": "r²SCAN+rVV10", "starting_structure": "a measured one from the Crystallography Open Database"}, "values": {"host_band_gap_eV": 1.08, "stable_charges": [1, 0], "transition_levels": [{"charges": "+1/0", "above_valence_band_eV": 0.74, "below_conduction_band_eV": 0.34}]}, "ground_state": {"method": "r²SCAN+rVV10", "program": "our DFT code", "energy_above_hull_meV_per_atom": 0, "magnetic_order": "none"}, "notes_on_the_results": {"notes": ["VASP then ran HSE06 on three of the defect's structures and on the perfect cell, with the atoms held. Those are the states that were stable in r²SCAN or might become so, and the hybrid hasn't tested any other charge. The valence-band top is the perfect cell's highest level, moved by r²SCAN's step from its k-point to the true top, and the gap of 1.1 eV is HSE06's by our DFT code. These values leave out spin–orbit coupling, which narrows the ground state's gap by 0.23 eV.", "As the Fermi level rises through the gap, the defect's charge goes from +1 to 0. (+1/0) lies 0.74 eV above the valence-band top and 0.34 eV below the conduction-band bottom. No negative state was found to be stable in the gap (though the crossing (0/−1) lies only 0.02 eV inside the conduction band).", "Counting from the valence-band top, the study from r²SCAN+rVV10's energies, in the same gap, has (+1/0) at 0.68 eV; (0/−1) at 1.08 eV. Not all of that study's levels are settled.", "At a charge of +1, it has 4 Te at 2.49 to 2.62 Å, where Ga had 4 Te at 2.58 to 2.72 Å. At a charge of 0, with one unpaired electron and 71% of the atoms' spin on one Si, two Ga and two Te, it has 4 Te at 2.51 to 2.63 Å, where Ga had 4 Te at 2.58 to 2.72 Å."]}, "run_times": {"this_property": ["Our DFT code, r²SCAN single point (18 atoms, 20 k-points): 29 s on 4 vCPUs (AMD EPYC).", "Our DFT code, r²SCAN single point (18 atoms, 81 k-points): 22 s on 16 vCPUs (AMD EPYC).", "Our DFT code, r²SCAN single point with band energies, 2 runs (18 atoms, 40 k-points): 23 s (bands at 16 k-points) and 54 s (bands at 66 k-points) on 16 vCPUs (AMD EPYC).", "Our DFT code, r²SCAN single point with band energies (18 atoms, 40 k-points, bands at 4 k-points): 37 s on 4 vCPUs (AMD EPYC 9R45).", "Our DFT code, HSE06 single point with band energies (18 atoms, 24 k-points, bands at 1 k-point): 4.0 min on 32 vCPUs (AMD EPYC).", "Our DFT code, r²SCAN DFPT Γ-point phonons, permittivity and Born charges with their ground state (18 atoms, 81 k-points, further k-points of its own for the field's response): 16 s on one H100 GPU.", "pydefect, finite-size charge corrections, 13 runs: 2 to 4 s each on 4 vCPUs (AMD EPYC), summing to 39 s.", "Its runs, timed or not, include those on the perfect crystal, and the semilocal search for the defect's structures."]}}